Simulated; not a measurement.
{"formula": "Na2Ni2PaS4", "space_group": "C2/m", "property": "altermagnetism and spin splitting", "method": {"name": "r²SCAN", "program": "dft", "known_error": "Its classing of a given order agreed with a second analysis for all 137 antiferromagnets in our tests, so it is as sure as the calculated order and structure."}, "notes": ["In the calculated order, spins are opposed in half of the Ni–Ni pairs at 2.61 Å and in all at 3.77 Å. The real crystal's pattern can be another.", "The values leave out spin–orbit coupling.", "The remaining notes are on the crystal's structure and ground state.", "Few compounds of Pa have been made, so a missing competing phase is likelier than usual.", "r²SCAN's large moments can open a gap in a chalcogenide or pnictide of Fe, Co or Ni that is really a metal, as FeSe is, though a real gap may also be over twice as wide.", "r²SCAN can choose the wrong magnetic order, or give one to a crystal that really has none."], "structure": {"cell": {"a": 13.633, "b": 3.773, "c": 7.163, "beta": 111.94}, "sites": [["Na", "4i", 0.1362, 0, 0.5683], ["Ni", "4i", 0.3168, 0, 1.0024], ["Pa", "2a", 0, 0, 0], ["S", "4i", 0.2088, 0, 0.1892], ["S", "4i", 0.4816, 0, 0.2532]], "relaxed_in": "r²SCAN", "starting_structure": "a calculated one from the Alexandria database"}, "values": {"is_altermagnet": false, "largest_spin_moment_within_a_sphere_μB": 0.3}, "ground_state": {"method": "r²SCAN", "program": "dft", "energy_above_hull_meV_per_atom": 53, "magnetic_order": "antiferromagnetic"}, "notes_on_the_results": {"notes": ["It isn't an altermagnet, since a translation takes one spin's atoms to the other's, which makes the two spins' bands the same at every k-point. None of the orders that were searched is one."]}}